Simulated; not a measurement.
{"formula": "V2O3F", "space_group": "Cmcm", "property": "dielectric response", "method": {"name": "r²SCAN+U (U = 1 eV on V) finite displacements for the vibrations and the Born charges, by forces and Berry phases, and HSE06 perturbation theory for the electronic permittivity, at 0 K, in its magnetic order and averaged over that order's domains", "program": "dft", "known_error": "In our tests of this method on magnetic insulators in which HSE06 gave a value, most of them with a U, the electronic permittivity was typically 5% from the measured one (12 crystals, whose mean errors reached 10%), and the static one typically 7% (15, many measured at room temperature, whose mean errors reached 21%)."}, "notes": ["Perturbation theory here doesn't take r²SCAN with spin, so the electronic permittivity is HSE06's, on the same structure.", "The indices and the reflectance, at normal incidence, hold well below the gap and above the vibrations, and the polarisability is by Clausius and Mossotti's relation. A single permittivity is a mean over directions, and the single index and the reflectance follow from the mean electronic permittivity. The principal indices are listed lowest first, and the birefringence is their spread.", "Tensors have x along a and y in the plane of a and b, and a Born tensor is that of the atom at its site's listed position, with a row for each direction of the field. An element's sites are numbered in the structure's order.", "The listed frequencies are harmonic, at Γ and transverse, with each degenerate set given once. Stability away from Γ wasn't calculated.", "The remaining notes are on the crystal's structure and ground state.", "In our tests on oxides, the gap in r²SCAN with a U missed measured ones by 0.5 eV on average, and was about as often too wide as too narrow.", "r²SCAN+U can choose the wrong magnetic order, or give one to a crystal that really has none."], "caution": "Some of these results are doubtful; see the notes after them.", "structure": {"cell": {"a": 6.281, "b": 7.183, "c": 5.753}, "sites": [["V", "4a", 0, 0, 0], ["V", "4c", 0, 0.435, 0.25], ["O", "4c", 0, 0.1946, 0.25], ["O", "8e", 0.3087, 0, 0], ["F", "4c", 0, 0.8103, 0.25]], "relaxed_in": "r²SCAN+U (U = 1 eV on V)", "starting_structure": "a calculated one from the Materials Project"}, "values": {"static_permittivity": 12.1, "electronic_permittivity": 5.03, "ionic_permittivity": 7.08, "refractive_index": 2.24, "principal_refractive_indices": [2.162, 2.268, 2.294], "birefringence": 0.132, "reflectance_below_the_gap": 0.147, "electronic_polarisability_Å3_per_formula_unit": 8.88, "static_permittivity_tensor": [[15.6, 0, 0], [0, 10.0, 0], [0, 0, 10.7]], "electronic_permittivity_tensor": [[5.26, 0, 0], [0, 4.67, 0], [0, 0, 5.14]], "born_charges_e": [{"site": "V1", "mean": 3.85, "tensor": [[5.46, 0, 0], [0, 3.3, 0.93], [0, 0.09, 2.8]]}, {"site": "V2", "mean": 4.33, "tensor": [[3.47, 0, 0], [0, 4.57, 0], [0, 0, 4.97]]}, {"site": "O1", "mean": -2.34, "tensor": [[-0.88, 0, 0], [0, -4.63, 0], [0, 0, -1.5]]}, {"site": "O2", "mean": -2.31, "tensor": [[-3.65, 0, 0], [0, -0.95, 0.42], [0, 0.5, -2.34]]}, {"site": "F", "mean": -1.23, "tensor": [[-0.75, 0, 0], [0, -1.34, 0], [0, 0, -1.59]]}], "infrared_active_frequencies_cm-1": [199, 223, 225, 239, 289, 304, 334, 378, 392, 427, 455, 507, 529, 547, 609, 728], "permittivity_that_each_adds": [0.2, 0.03, 0.01, 0.36, 0.0, 0.75, 0.78, 0.02, 1.0, 0.09, 0.21, 1.34, 0.09, 1.35, 0.07, 0.78], "other_optical_frequencies_cm-1": [124, 225, 263, 267, 268, 286, 319, 375, 390, 406, 475, 493, 504, 510, 668, 683, 821], "highest_polar_longitudinal_frequency_cm-1": 917}, "ground_state": {"method": "r²SCAN+U", "program": "dft", "energy_above_hull_meV_per_atom": 0, "magnetic_order": "antiferromagnetic"}, "notes_on_the_results": {"notes": ["Of the 7.08 that the ions add to the mean permittivity, 1.35 comes from the vibration at 547 cm⁻¹ (kinetic energy 66% O and 33% V), 1.34 from that at 507 cm⁻¹ (70% O and 30% V) and 1.00 from that at 392 cm⁻¹ (82% V and 18% O). The lowest vibration that adds 0.1 or more is at 199 cm⁻¹ (76% V and 19% F), and adds 0.20. The polar vibrations' mean frequency, weighted by what each adds and taken over inverse squares, is 387 cm⁻¹.", "The lowest optical vibration's kinetic energy is 64% O and 31% F, and the highest one's 90% O.", "Where the gap without exact exchange is narrow or closed, as it is here, HSE06's electronic permittivity can be far off.", "The structure's symmetry forbids piezoelectricity.", "For comparison, the crystal was relaxed again and calculated wholly in PBEsol, with a U of 2.4 eV on V. Its volume there is the same. Its gap on the k-mesh is then 1.38 eV. That gives a mean electronic permittivity of 6.76 and a static one of 13.5, with the lowest vibration at 122 cm⁻¹. That relaxation, and any run in PBEsol with phonons or Berry phases, count in this record's times, but not in its values.", "The remaining notes are on the crystal's structure and ground state.", "In its magnetic order, a distortion shifts atoms by up to 0.01 Å, which is averaged out in the structure that is given."]}, "run_times": {"this_property": ["r²SCAN+U finite-difference Γ-point phonons with their ground state (24 atoms, 96 k-points, spin-polarised): 33 min on 16 vCPUs (Intel Xeon).", "r²SCAN+U single point with Berry-phase polarisation, 37 runs (24 atoms, 224 k-points, spin-polarised): 60 s to 4.1 min each on 16 vCPUs (Intel Xeon), summing to 96 min.", "HSE06 single point (24 atoms, 36 k-points, spin-polarised): 13 min on 16 vCPUs (Intel Xeon).", "HSE06 DFPT permittivity and Born charges with their ground state (24 atoms, 36 k-points, further k-points of its own for the field's response, spin-polarised): 12 min on 32 vCPUs (Intel Xeon).", "PBEsol+U single point, 4 runs (24 atoms, spin-polarised): from 13 s (24 k-points, light settings) to 22 s (36 k-points) on 4 vCPUs (AMD EPYC), summing to 70 s.", "PBEsol+U single point (24 atoms, 144 k-points, spin-polarised): 20 s on 16 vCPUs (AMD EPYC).", "PBEsol+U search for the lowest filling of the orbitals, 2 runs (24 atoms, 12 k-points, spin-polarised, light settings): 10 to 75 s each on 4 vCPUs (AMD EPYC).", "PBEsol+U relaxation (24 atoms, 36 k-points, spin-polarised, 6 steps): 15 s on 16 vCPUs (AMD EPYC).", "PBEsol+U single point with band energies, 3 runs (24 atoms, 144 k-points, spin-polarised): from 21 s (bands at 10 k-points) to 38 s (bands at 102 k-points) on 16 vCPUs (AMD EPYC), summing to 81 s.", "PBEsol+U DFPT Γ-point phonons, permittivity and Born charges with their ground state (24 atoms, 96 k-points, further k-points of its own for the field's response, spin-polarised): 7.5 min on 16 vCPUs (Intel Xeon).", "Together these used 47 vCPU-hours."]}}